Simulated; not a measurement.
{"step": "C2H5* → C2H4* + H*", "covered_by": "O*, 16 in the cell, or 10.9 a nm²", "face": "θ-CuAl₂(001)", "about": "Part of a network of reactions for the thermal atomic layer deposition of CuAl2 on itself. The slab was cut from the crystal at rev-vdW-DF2's lattice (a = 6.044, c = 4.870 Å), and is 7.1 Å thick, with its lowest 55% of atoms held and Al outermost. In rev-vdW-DF2 it had the lowest surface energy of 29 endings of 9 low-index faces that aren't polar, each in its smallest cell, at chemical potentials midway between those of the film's equilibria with its two neighbouring solids. In rev-vdW-DF2's tests of this slab with Cl, CO and an adatom, a finer k-mesh than the energies' moved an energy of adsorption by up to 0.07 eV (5.8%), a wider cell (where the site was the same) by 0.02 eV (1.8%), and more held layers by 0.10 eV (8.0%), where the percentages are of those energies' mean size. The film is taken to be this form of the crystal, though it may grow in another, or be amorphous.", "method": "Plane-wave PAW DFT in our DFT code. rev-vdW-DF2 made the structures and vibrations, from starts that learned potentials proposed, and r²SCAN+rVV10, optB88-vdW and RPBE are single points on those structures. optB88-vdW is close kin to rev-vdW-DF2, so their agreement shows little. RPBE has no dispersion, so it binds large fragments too weakly, to the slab and to each other. A star marks what is adsorbed. Energies are electronic, with no zero-point energy unless they say so. PET-MAD ran with D3 dispersion. The slab is Al64Cu24, with its lowest 48 atoms held, in a cell of 1.46 nm² by 25 Å, with a dipole correction. Its k-mesh is 3×3 for structures and 3×3 for energies, which are extrapolated from a Gaussian smearing of 0.2 eV. Each energy had a search for lower electronic states. rev-vdW-DF2's also tested for a magnet, and the other methods have spin only where it found one. In a bond or a structure the slab's atoms are marked (s) and the layer's (l), and z is from the slab's highest atom under the layer alone. Atoms count as bonded within 1.22 times the sum of their covalent radii plus 0.1 Å, and hollows of different stacking aren't told apart. Wavenumbers are with the slab held still, so by the reduced mass the stretch of a bond to one of its atoms is too low, by up to about half where that atom is much the lighter. The layer is held still too, so the stretch of a heavy atom's bond to one of its light atoms can be several times too low. The layer's copies are spectators, and whatever the equation names is added to them. Every structure has that same count, which stay whole on the slab but are arranged anew, and its energy is taken against the layer alone, as its own search arranged it, which needn't be the lowest way. What is added can squeeze the spectators into the rest of a small cell, which can cost more than on a wide face at this coverage. Only a metal atom that is added, bare or in a complex, may bond to spectators, and not if one of its ligands is their like. Any other bond to one counts as another species, and so as another step. Whether such a layer would form, or last at a process's temperature, isn't tested here. Each reactant and product is at its lowest found, in a cell of its own with the whole layer.", "the_layer_alone_in_rev-vdW-DF2": {"copies_by_their_bonds": {"O to 3 Al": 11, "O to 2 Al": 4, "O to 2 Al and 1 Cu": 1}, "it_rebuilds_the_face": "It moves atoms of the slab by up to about 1.8 Å."}, "search": "The learned potential PET-MAD began 18 scans and 40 guesses with the bonds half made, tried tops in 64 further arrangements of the spectators, and refined the lowest. DFT tried 3 of its lowest paths, and a lower one may exist. Moves between sites, of the spectators too, are taken to be faster than the step.", "known_errors": ["Against 15 barriers of small molecules on Ru, Rh, Ir and NiAl, derived from measurements (three are those of functionals that match molecular beams, one of them RPBE), the mean absolute error was 0.41 eV (46% of the mean size) in rev-vdW-DF2, 0.50 (55%) in r²SCAN+rVV10, 0.35 (39%) in optB88-vdW and 0.16 (18%) in RPBE. On average rev-vdW-DF2 put the 7 from the gas 0.56 eV (77%) too low, the 5 splittings on the surface 0.29 eV (31%) too low and the 3 recombinations 0.28 eV (22%) too high. In rev-vdW-DF2, 29 differences between them of over 0.2 eV (0.87 on average) were 58% off, and 86% had the right sign. So rev-vdW-DF2 missed our pass mark (0.2 eV and 25%, with differences under 50% off and 85% right in sign). RPBE met it. Trends between faces are barely tested. No measured case had a halogen, a precursor or a large ligand, or was on Mo or a silicide.", "That check is of clean faces. Among spectators only two values were checked, water's binding among O on Ru and CO's barrier to burning among O on Rh (with 0.44 of a layer, against the measured 0.5), and the mean absolute error was 0.18 eV (20% of the mean size) in rev-vdW-DF2, 0.33 (37%) in r²SCAN+rVV10, 0.18 (21%) in optB88-vdW and 0.27 (30%) in RPBE. These are too few for a pass.", "A lower arrangement may exist. A fragment that is no step's reactant has seldom had such a start.", "Of 161 random states and tops on covered faces, a search twice as long from another seed found one lower by over 0.1 eV for 29 (18%), by 1.12 eV at most, and only a higher one for 25. It found one for 1 of the 2 that had none.", "In 14 random cases with no spin in the narrower cells, VASP's r²SCAN+rVV10 gave the saddles' heights over their two ends within 0.008 eV of this program's on average (1.0% of their mean size), and 0.04 eV at worst."], "outcome": "The top is a saddle that was converged on DFT's forces, with a negative curvature along its mode. DFT relaxations from its two sides gave the structures before and after it. Those could stop at 0.05 eV/Å, so either may be a shelf and no true minimum.", "top_above_the_reactants_eV": {"covered": {"rev-vdW-DF2": 1.36, "r²SCAN+rVV10": 1.41, "optB88-vdW": 1.35, "RPBE": 1.57, "range": "0.22 eV, 15% of their mean size (0.06 eV without RPBE)"}, "clean": {"rev-vdW-DF2": 1.27, "r²SCAN+rVV10": 1.38, "optB88-vdW": 1.26, "RPBE": 1.34}}, "top_above_the_products_eV": {"covered": {"rev-vdW-DF2": 0.57, "r²SCAN+rVV10": 1.09, "optB88-vdW": 0.51, "RPBE": 0.13, "range": "0.96 eV, 167% of their mean size (0.58 eV without RPBE)"}, "clean": {"rev-vdW-DF2": 1.05, "r²SCAN+rVV10": 1.27, "optB88-vdW": 1.1, "RPBE": 0.99}}, "reaction_energy_eV": {"covered": {"rev-vdW-DF2": 0.79, "r²SCAN+rVV10": 0.31, "optB88-vdW": 0.84, "RPBE": 1.44, "range": "1.13 eV, 134% of their mean size (0.53 eV without RPBE)", "signs": "agree"}, "clean": {"rev-vdW-DF2": 0.22, "r²SCAN+rVV10": 0.1, "optB88-vdW": 0.17, "RPBE": 0.35}}, "rise_of_the_top_from_the_clean_face_eV": {"r²SCAN+rVV10": -0.58, "optB88-vdW": -0.39, "RPBE": 0.04, "signs": "differ, but only by RPBE's"}, "rates": {"about": "By transition-state theory, at kT/h over the highest in free energy of the top and the two sides, with no tunnelling, diffusion or count of equivalent paths. Where two fragments meet, a constant is per site, and is to be multiplied by both coverages. The adsorbate's atoms vibrate harmonically on a rigid slab, with imaginary modes and those under 50 cm⁻¹ raised to that, which understates the entropy of what is loosely bound. They leave out the layer's own vibrations and the entropy of its arrangements.", "°C": [200, 300, 400], "forward": {"rev-vdW-DF2_zero_point_change_to_the_top_eV": -0.13, "rev-vdW-DF2_prefactor_over_the_top_at_300_°C_per_s": "2.8e+12", "log10_rate_constant_per_s": {"rev-vdW-DF2": [-0.7, 1.6, 3.3], "r²SCAN+rVV10": [-1.1, 1.3, 3.0], "optB88-vdW": [-0.6, 1.8, 3.4], "RPBE": [-2.9, -0.2, 1.8], "range": [2.3, 2.0, 1.6], "range_without_RPBE": [0.5, 0.5, 0.4]}}, "backward": {"rev-vdW-DF2_zero_point_change_to_the_top_eV": -0.01, "rev-vdW-DF2_prefactor_over_the_top_at_300_°C_per_s": "2.4e+13", "log10_rate_constant_per_s": {"rev-vdW-DF2": [7.3, 8.4, 9.2], "r²SCAN+rVV10": [1.7, 3.8, 5.3], "optB88-vdW": [8.0, 9.0, 9.7], "RPBE": [12.0, 12.3, 12.5], "range": [10.3, 8.5, 7.2], "range_without_RPBE": [6.3, 5.2, 4.4]}}}, "in_rev-vdW-DF2": {"apart": {"C2H5*": "C to 1 Al", "C2H4*": "C to 1 Al; C to 2 Al", "H*": "H to 1 Al and 1 Cu"}, "along_the_path": {"before": {"eV_against_the_top_on_the_structures_mesh": -1.19, "parting_C4–H5_Å": 1.11, "bonded": "C to 1 Al"}, "top": {"eV_against_the_top_on_the_structures_mesh": 0.0, "parting_C4–H5_Å": 2.07, "bonded": "C to 1 Al; H to 1 Al"}, "after": {"eV_against_the_top_on_the_structures_mesh": -0.02, "parting_C4–H5_Å": 2.42, "bonded": "C to 1 Al; H to 1 Al"}}, "at_the_top": {"bonds_to_the_slab_Å": {"C1–Al(s)": [2.25], "H5–Al(s)": [1.68]}, "own_bonds_Å": {"C1–H2": 1.09, "C1–H3": 1.1, "C1–C4": 1.37, "C4–H6": 1.09, "C4–H7": 1.09}, "bader_charge_e": -0.82, "bader_charges_e": {"C1": -0.35, "H2": 0.05, "H3": 0.05, "C4": -0.03, "H5": -0.69, "H6": 0.08, "H7": 0.06}, "work_function_eV": {"the_layer_alone": 4.5, "with_it": 4.06}, "wavenumbers_cm-1": "63i 106 153 181 280 446 534 707 809 868 952 998 1198 1253 1406 1478 1529 3013 3057 3101 3150", "to_the_nearest_spectators_Å": ["H5–O(l) 2.56", "H6–O(l) 2.67", "H2–O(l) 2.85"], "structure_Å": "C1 0.00 0.00 1.73; H2 -0.51 -0.96 1.67; H3 1.03 -0.03 2.10; C4 -0.72 1.16 1.82; H5 -0.79 2.01 -0.07; H6 -1.81 1.17 1.74; H7 -0.25 2.11 2.10; Al(s) 0.93 0.21 -0.32; Al(s) -1.88 1.45 -1.20; O(l) -0.15 4.49 -0.20; O(l) -2.68 -0.05 -0.47; O(l) -0.67 -2.87 -0.44"}}, "doubts": ["Some of these results are doubtful; see the notes after them."], "notes_on_the_results": {"doubts": ["C2H5*, with the layer, moves an atom of the slab by about 2.05 Å, so it doesn't simply lie on the face as that was cut.", "In rev-vdW-DF2 1 of 2 starts of C2H5* didn't stay as they were. The lowest of those moved an atom of the surface by 2.4 Å, 0.11 eV above the given state.", "C2H4*, with the layer, moves an atom of the slab by about 2.1 Å, so it doesn't simply lie on the face as that was cut.", "H*, with the layer, moves an atom of the slab by about 1.87 Å, so it doesn't simply lie on the face as that was cut.", "The top, with the layer, moves an atom of the slab by about 1.96 Å, so it doesn't simply lie on the face as that was cut."]}, "run_times": ["a search for a fragment's layers with the learned potential PET-MAD (120 atoms): 2,505 s on 16 vCPUs (AMD EPYC).", "anneals by molecular dynamics, and relaxations with a learned potential, and not DFT (104 atoms): 102 s on one shared H100.", "relaxations with a learned potential, and not DFT (104 atoms): 1 s on one shared H100.", "rev-vdW-DF2 relaxation of a slab in our DFT code, 5 runs (104 atoms): 111 to 160 s each on 16 vCPUs (AMD EPYC, Intel Xeon).", "rev-vdW-DF2 single point on a slab in our DFT code, with a search for lower electronic states, 4 runs (104 to 111 atoms): 46 to 478 s each on 16 vCPUs (AMD EPYC, Intel Xeon).", "a search for a fragment's poses with the learned potential PET-MAD (95 atoms): 159 s on 16 vCPUs (AMD EPYC).", "a search for a step's saddles with the learned potential PET-MAD, 2 runs (95 to 111 atoms): 514 to 1,728 s each on 16 vCPUs (AMD EPYC, Intel Xeon).", "a search for a fragment's poses among spectators with the learned potential PET-MAD (111 atoms): 678 s on 16 vCPUs (AMD EPYC).", "rev-vdW-DF2 search for a saddle and its ends in our DFT code, with the learned potential PET-MAD choosing the steps (111 atoms): 2,905 s on 16 vCPUs (Intel Xeon).", "r²SCAN+rVV10 single point on a slab in our DFT code, with a search for lower electronic states, 2 runs (104 to 111 atoms): 148 to 159 s each on 16 vCPUs (AMD EPYC).", "optB88-vdW single point on a slab in our DFT code, with a search for lower electronic states, 2 runs (104 to 111 atoms): 53 to 83 s each on 16 vCPUs (AMD EPYC, Intel Xeon).", "RPBE single point on a slab in our DFT code, with a search for lower electronic states, 2 runs (104 to 111 atoms): 34 to 136 s each on 16 vCPUs (AMD EPYC, Intel Xeon).", "rev-vdW-DF2 force constants of an adsorbate by finite differences in our DFT code, 2 runs (111 atoms): 1,249 to 1,329 s each on 16 vCPUs (Intel Xeon)."]}